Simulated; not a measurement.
{"formula": "CuVO3F", "space_group": "P-1", "property": "orbital make-up of the electronic states", "method": {"name": "r²SCAN+U (U = 3 eV on Cu and 1 eV on V), with Löwdin's projections of the states", "program": "our DFT code", "known_error": "In our tests on eleven compounds of Cr to Ni, VASP's U, which acts on other orbitals than our DFT code's, gave the d states 1 to 9 points more of the valence edge, in one made the lowest empty state another band's, and moved the d states' centre up by up to 0.4 eV and the anion's p down by up to 0.6 in the five where those were compared, while another choice of orbitals often changes a share by 10 to 60% of itself."}, "notes": ["Our DFT code projects the states on free atoms' orbitals, made orthogonal by Löwdin's method, and our own script averages over energy, so counts and shares are approximate.", "A shell's centre is the mean energy of the middle 80% of its filled states, over all its element's atoms, and its marks are the means around their 10% and 90% points. Its count includes its share of the bonds, so a formally empty shell has one too.", "What a shell has below the lowest energy that is counted, as in the 2s bands of N, O and F, is left out, so its count can be short.", "Energies are from the valence-band top, and states are counted down to −12 eV. A shell may have gaps between its marks, so its centre is a mean and needn't be a level. Weight in a distant band can pull a mark far out, and the centre too.", "The U lowers the filled states of the shell that it acts on and raises the empty ones, so these figures depend on its size.", "The shares of the highest filled and the lowest empty state are means over any states that are degenerate with them. Those within 0.3 eV can differ, since a flatter band nearby can outweigh that state.", "The rest of the states lies in shells that aren't named, such as most elements' outer s, or in no orbital, as between the atoms. Most metals' empty p shells aren't projected on, so their neighbours' counts and shares take in part of that weight.", "The remaining notes are on the crystal's structure and ground state.", "In our tests on ten oxides and oxychlorides of divalent Cu, the gap in r²SCAN with a U missed measured ones by 0.4 eV on average, and was from 1.0 too narrow to 0.4 too wide.", "r²SCAN+U can choose the wrong magnetic order, or give one to a crystal that really has none."], "caution": "The crystal's structure or ground state is in some doubt; see the notes after the results.", "structure": {"cell": {"a": 3.505, "b": 6.375, "c": 6.399, "alpha": 67.59, "beta": 87.94, "gamma": 83.44}, "sites": [["Cu", "2i", 0.2155, 0.3432, 0.205], ["V", "2i", 0.2416, 0.1683, 0.7869], ["O", "2i", 0.1898, 0.3939, 0.8859], ["O", "2i", 0.2234, 0.3062, 0.5146], ["O", "2i", 0.2526, 0.9166, 0.1445], ["F", "2i", 0.3083, 0.8571, 0.742]], "relaxed_in": "r²SCAN+U (U = 3 eV on Cu and 1 eV on V)", "starting_structure": "a calculated one from the Open Quantum Materials Database"}, "values": {"filled_shells": {"Cu 3d": {"electrons_per_atom": 9.1, "centre_eV": -3.04, "lower_mark_eV": -5.3, "upper_mark_eV": -1.1}, "V 3d": {"electrons_per_atom": 2.8, "centre_eV": -3.46, "lower_mark_eV": -5.3, "upper_mark_eV": -1.3}, "O 2p": {"electrons_per_atom": 4.8, "centre_eV": -2.62, "lower_mark_eV": -5.1, "upper_mark_eV": -0.5}, "F 2p": {"electrons_per_atom": 5.7, "centre_eV": -3.21, "lower_mark_eV": -5.1, "upper_mark_eV": -1.2}}, "shares_within_0.3_eV_of_the_valence_band_top_percent": {"O 2p": 70, "Cu 3d": 17, "F 2p": 9, "V 3d": 2, "the rest": 2}, "shares_within_0.3_eV_of_the_conduction_band_bottom_percent": {"Cu 3d": 50, "V 3d": 27, "O 2p": 15, "F 2p": 4, "the rest": 5}, "shares_of_the_highest_filled_state_percent": {"O 2p": 70, "Cu 3d": 16, "F 2p": 11, "V 3d": 1, "the rest": 2}, "shares_of_the_lowest_empty_state_percent": {"Cu 3d": 49, "V 3d": 32, "O 2p": 13, "F 2p": 2, "the rest": 4}}, "ground_state": {"method": "r²SCAN+U", "program": "our DFT code", "energy_above_hull_meV_per_atom": 0, "magnetic_order": "antiferromagnetic"}, "notes_on_the_results": {"notes": ["The remaining notes are on the crystal's structure and ground state.", "The electrons with a U may settle in several states, and this is the lowest that a search found in this cell."]}, "run_times": {"this_property": ["Our DFT code, r²SCAN+U single point with density of states (12 atoms, 175 k-points, 1,600-point k-mesh for the density of states, spin-polarised): 2.4 min on 16 vCPUs (AMD EPYC)."]}}